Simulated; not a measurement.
{"formula": "Ti3Al", "space_group": "Pm-3m", "property": "Bader charges", "method": {"name": "r²SCAN, with Bader's analysis of the density", "program": "our DFT code", "known_error": "In our tests on over 100 crystals, our DFT code's and VASP's mean charges of an element differed by 0.01 e in the median, and by about 0.3 e at most, in perchlorates, where our DFT code's match a calculation with all the electrons."}, "notes": ["A Bader charge is not an oxidation state: in a salt it's usually smaller, and in an alloy it also counts how the atoms share the space.", "Our own script averages the atoms' charges, and gives any maximum of the density on a bond between two like atoms of a non-metal or metalloid to those atoms.", "Electrons between the atoms, as in an electride, count as an atom's unless the density has a maximum there."], "caution": "The crystal's structure or ground state is in some doubt; see the notes after the results.", "values": {"mean_charges_e": {"Ti": 0.45, "Al": -1.36}, "mean_basin_volumes_Å3": {"Ti": 14.6, "Al": 22.4}}, "structure": {"cell": {"a": 4.048}, "sites": [["Ti", "3c", 0, 0.5, 0.5], ["Al", "1a", 0, 0, 0]], "relaxed_in": "r²SCAN", "starting_structure": "a calculated one from the Alexandria database"}, "ground_state": {"method": "r²SCAN", "program": "our DFT code", "energy_above_hull_meV_per_atom": 28, "magnetic_order": "antiferromagnetic"}, "notes_on_the_results": {"notes": ["The remaining notes are on the crystal's structure and ground state.", "The crystal lies 28 meV per atom above another structure of this formula, one from the Materials Project in space group P6_3/mmc.", "DFT often gives a metal weak moments that the real one lacks, so this one's may not be real.", "In its magnetic order, a distortion strains the crystal by up to 0.4%, which is averaged out in the structure that is given."]}, "run_times": {"this_property": ["Our DFT code, r²SCAN single point with Bader charges (8 atoms, 1,728 k-points, spin-polarised): 22 s on 16 vCPUs (AMD EPYC)."]}}